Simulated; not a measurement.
{"formula": "YbAu3Al7", "space_group": "R-3c", "property": "electric field gradients and quadrupole couplings", "method": {"name": "r²SCAN", "program": "dft", "known_error": "These runs use the DFT code's usual PAW data, as the ground state did."}, "notes": ["The gradients are for atoms at rest. Vzz is the tensor's principal value of largest size. A coupling is the size of eQVzz/h, for the isotope's tabulated quadrupole moment Q (Stone, IAEA, INDC(NDS)-0833, 2021). A site's number counts its element's sites in the structure's order.", "Spin–orbit coupling is left out, which can move the gradients at and beside Yb and Au. In our tests it moved some heavy elements' by next to nothing, and Bi's in Bi₂Se₃ by over half.", "The gradients are those of the magnetic state, whose order, uneven filling of the orbitals or slight distortion can give a site a gradient or an asymmetry that the structure's symmetry forbids. Where it makes a site's atoms differ, the largest is given. An NQR line leaves out the hyperfine field of that order, which would split it.", "The remaining notes are on the crystal's structure and ground state.", "r²SCAN binds trivalent Yb too weakly, by about 0.6 eV for each Yb atom beyond its usual error, and divalent YbCl₂ by 0.4, in our tests against measurement. It also puts Yb's filled 4f levels too high, which narrows the gap of a compound of divalent Yb or closes it."], "caution": "Some of these results are doubtful; see the notes after them.", "values": {"sites": {"Yb": {"Vzz_1e21_V_per_m2": null}, "Au": {"Vzz_1e21_V_per_m2": -9.11, "asymmetry": 0.2, "isotope": "197Au", "quadrupole_coupling_size_MHz": 121, "highest_NQR_line_MHz": 60.7}, "Al1": {"Vzz_1e21_V_per_m2": -0.53, "asymmetry": 0.03, "isotope": "27Al", "quadrupole_coupling_size_MHz": 1.89, "highest_NQR_line_MHz": 0.566}, "Al2": {"Vzz_1e21_V_per_m2": 2.24, "asymmetry": 0.51, "isotope": "27Al", "quadrupole_coupling_size_MHz": 7.94, "highest_NQR_line_MHz": 2.28}}}, "structure": {"cell": {"a": 8.033, "c": 21.094}, "sites": [["Yb", "6b", 0, 0, 0], ["Au", "18e", 0.3251, 0, 0.25], ["Al", "6a", 0, 0, 0.25], ["Al", "36f", 0.0103, 0.2056, 0.1373]], "relaxed_in": "r²SCAN", "starting_structure": "a measured one from the Crystallography Open Database"}, "ground_state": {"method": "r²SCAN", "program": "dft", "energy_above_hull_meV_per_atom": 10, "magnetic_order": "antiferromagnetic", "kind_of_order_is_decided_in_this_method": false}, "notes_on_the_results": {"notes": ["In 10²¹ V/m², Vzz comes out as +2.59 (asymmetry 0.11) at Yb. That isn't given as a value, since the f shell may be partly filled, and this calculation can't be relied on for which of its orbitals are filled.", "At Au, a coarser mesh of k-points changes the gradient by 6%.", "By Löwdin's projections in the DFT code, Au's d orbitals hold 9.49 electrons, and dxy + dx²−y² − (dxz + dyz)/2 − dz² is +0.03, with z along the axis of Vzz. These counts move charge from anions to cations, so they compare only between sites with like neighbours, and to about 0.03 electron. A positive imbalance makes Vzz more positive, but uneven p orbitals, which aren't counted, often outweigh it.", "The gradient at Au is less sure than the known error says. Those of linear gold(I) were 11 to 38% too small, and those of square-planar gold(III) up to 1.9 mm/s off, most of all where the measured one is near zero.", "At Al1 and Al2, a coarser mesh of k-points may change the gradient by up to a quarter, or by 0.04 × 10²¹ V/m² where it is small.", "The remaining notes are on the crystal's structure and ground state.", "The magnetic order is undecided, since the lowest states are too close to rank with confidence. DFT often gives a metal weak moments that the real one lacks, so this one's may not be real.", "Spin–orbit coupling takes the ground state's density of states at the Fermi level from 0.57 to 0.81 per eV per atom. So large a change may come from a sharp peak, and is then unreliable."]}, "run_times": {"this_property": ["r²SCAN single point with electric field gradients (44 atoms, 144 k-points, spin-polarised): 4.9 min on 16 vCPUs (Intel Xeon).", "r²SCAN single point with electric field gradients on a coarser k-mesh as a check (44 atoms, 72 k-points, spin-polarised): 86 s on 16 vCPUs (Intel Xeon).", "r²SCAN single point (44 atoms, 108 k-points, spin-polarised): 5.8 min on 16 vCPUs (AMD EPYC).", "Together these used 3.2 vCPU-hours."]}}